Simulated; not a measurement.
{"property": "XPS core-level shifts at a defect", "host": "wurtzite GaN", "formula": "GaN", "space_group": "P6_3mc", "defect": "Ca on a site of Ga next to Sn on a site of Ga", "symbol": "Ca_Ga–Sn_Ga(0)", "charge": 0, "series": ["Core-level shifts of Ca in wurtzite GaN", "Core-level shifts of Sn in wurtzite GaN", "Core-level shifts of the host's atoms around a guest on a site of Ga next to Sn on a site of Ga in wurtzite GaN"], "method": "Every value is calculated by DFT, and not measured, in the plane-wave PAW program VASP 6.6.1. The cell has 156 sites, on a lattice from r²SCAN in our DFT code, with one mean-value k-point, a cutoff of 410 eV, a finer grid for the density than usual and the PAW files Ca_sv, Ga_d_GW, N and Sn_d. The start is the lowest state of this charge in an earlier search of many sites, shapes and spins, in r²SCAN and HSE06. Its relaxation is in the meta-GGA r²SCAN, as a closed shell. That state's bonds, charges and core levels are used to choose at most three atoms, within 5.5 Å of the defect. On that structure, r²SCAN, the screened hybrid HSE06 and the GGA PBEsol give each one's binding energy as the difference of two total energies (ΔSCF), without and with a whole core hole. Its electron leaves the cell, the valence electrons relax, and the atoms and the other core electrons are held. The hole has no spin, and there is no spin–orbit coupling. Such an energy holds a constant of the PAW file, so only its shift is given, from a reference in the same supercell. Our own code aligns each cell with the perfect one by its far atoms' core levels, and takes out the potential of a charged defect's images, as Kumagai and Oba's point charges (Phys. Rev. B 89, 195205) in the crystal's calculated static permittivity. Bader charges are from critic2, with the smooth valence density summed in the whole density's basins, so they can differ from all-electron ones. The warm-ups start from neutral atoms' density, which in a charged cell draws a harmless warning from VASP's mixer (BRMIX).", "definitions": "A positive shift is to a higher binding energy. It's that between two peaks of one sample, with one Fermi level, in the limit of few defects. A defect that moves the Fermi level also moves all the peaks together, which isn't counted. A charged defect's own potential is counted, with no screening by free carriers or by a nearby defect of the other sign. The initial-state part is from the Kohn–Sham core level in the ground state, and the screening part is the rest, which is negative where the electrons screen the hole better than at the reference. The final state is the one that an SCF with a closed shell reached, and there are no satellites, widths or intensities. Few atoms lie beside a dilute defect, so a shift doesn't show that its peak could be seen. A small v is a vacancy.", "lab_check": "This method missed its lab check, whose mark was a mean miss of 25%. On 36 shifts of a host's atom with one or two known bonds changed, r²SCAN's mean miss was 0.63 eV, or 56% of the measured shifts' mean size (59% in HSE06 and 52% in PBEsol). Of the 34 that were measured at 0.3 eV or more, it gave 33 the right sign and 1 almost no shift, but it gave the smaller shift of Si–H in silicon the wrong sign. All are lines of O, C, Si, Ge or As, so no metal's line was checked, and none was measured at a lone defect in a bulk crystal. They are of the same bond at a surface, at an interface or in a film, where its strain, screening and charge differ. Our shift was too large in 13 of the 14 where our defect was charged (mostly O–H), and too small in 15 of the 22 where it was neutral. On 6 shifts between two forms of a guest, mostly in heavily doped or implanted samples, r²SCAN's mean miss was 2.55 eV (89%), with every sign right. Most of that miss is from two shifts in SiO₂ between forms of opposite charge, which it made about 2.5 times too large.", "known_error": "In our tests in r²SCAN, a cell about twice as large moved 35 shifts at 16 charged defects by a mean 0.02 eV (1.5% of their mean size) and at most 0.08, and 12 shifts at 6 neutral ones by a mean 0.04 eV (6%) and at most 0.15, at a deep defect in silicon. A cutoff of 600 eV with harder PAW files for the light elements moved 20 shifts by a mean 0.01 eV (0.7%). Like atoms' core levels in the perfect cells differ by up to 0.04 eV, and mostly by under 0.01, so a shift of under 0.1 eV means little. Searching 61 defects again, with three times the random moves, found a lower state at 7 of their 183 stable charges (4%).", "lines": [{"line": "Ca 2p", "atom": "Ca1", "which": "the defect's own Ca", "neighbours_in_r²SCAN": "4 N at 2.21 to 2.26 Å", "Bader_charge_in_r²SCAN_e": 1.43, "against": "the line of Ca_Ga(-1) in the same crystal", "shift_eV": {"r²SCAN": 0.41, "HSE06": 0.41, "PBEsol": 0.4}, "agreement_between_methods": "The three methods agree on the sign. They span 0.01 eV, or 2% of their mean size.", "parts_in_r²SCAN_eV": {"initial_state": 0.4, "screening": 0.01}, "alignment_and_images_included_in_r²SCAN_eV": 0.41, "reference_sites_in_r²SCAN": [{"neighbours": "4 N at 2.22 to 2.24 Å", "Bader_charge_e": 1.43}]}, {"line": "Sn 3d", "atom": "Sn2", "which": "the defect's own Sn", "neighbours_in_r²SCAN": "4 N at 2.00 to 2.06 Å", "Bader_charge_in_r²SCAN_e": 1.99, "against": "the line of Sn_Ga(+1) in the same crystal", "shift_eV": {"r²SCAN": -0.49, "HSE06": -0.49, "PBEsol": -0.48}, "agreement_between_methods": "The three methods agree on the sign. They span 0.01 eV, or 2% of their mean size.", "parts_in_r²SCAN_eV": {"initial_state": -0.49, "screening": 0.0}, "alignment_and_images_included_in_r²SCAN_eV": -0.33, "reference_sites_in_r²SCAN": [{"neighbours": "4 N at 2.04 to 2.05 Å", "Bader_charge_e": 2.0}]}, {"line": "N 1s", "atom": "N3", "which": "the N whose bonds the defect changes most, or one of several such, which is on or near a site of its own, 2.0 Å from the nearest part of the defect", "neighbours_in_r²SCAN": "2 Ga at 1.91 Å, 1 Sn at 2.00 Å and 1 Ca at 2.26 Å", "Bader_charge_in_r²SCAN_e": -1.64, "against": "the line of N in the perfect crystal", "shift_eV": {"r²SCAN": -0.36, "HSE06": -0.34, "PBEsol": -0.36}, "agreement_between_methods": "The three methods agree on the sign. They span 0.02 eV, or 6% of their mean size.", "parts_in_r²SCAN_eV": {"initial_state": -0.4, "screening": 0.04}, "alignment_and_images_included_in_r²SCAN_eV": 0.09, "reference_sites_in_r²SCAN": [{"neighbours": "4 Ga at 1.95 Å", "Bader_charge_e": -1.61}]}], "structure_in_r²SCAN": {"shape": "One Ca lies on a 4-fold site of Ga, with 4 N at 2.21 to 2.26 Å. One Sn lies on a 4-fold site of Ga, with 4 N at 2.00 to 2.06 Å. Those two atoms are 3.32 Å apart.", "largest_force_eV_per_Å": 0.03, "triplet_above_the_closed_shell_at_this_structure_and_k_point_eV": 3.03, "nearest_and_most_shifted_atoms": {"columns": "atom, x, y and z (Å from the defect's middle), Bader charge (e), and initial-state shift (eV; Ca 2p, Ga 2p, N 1s and Sn 3d) from its own site in the perfect crystal, or for one of the defect's own atoms from its reference", "rows": ["Ca1 -0.819 0.472 -1.367 +1.43 +0.40", "Sn2 0.819 -0.472 1.367 +1.99 -0.49", "N3 -0.867 0.498 0.894 -1.64 -0.40", "N4 2.494 0.498 0.694 -1.60 +0.46", "N5 0.812 -2.406 0.690 -1.60 +0.45", "N6 0.826 -0.473 3.426 -1.61 +0.39", "N7 -2.643 -0.614 -1.967 -1.67 -1.15", "N8 -0.779 2.595 -1.963 -1.67 -1.14", "N9 1.049 -0.600 -1.922 -1.68 -0.92", "N10 -0.779 0.455 -4.389 -1.62 +0.13", "Ga11 -2.431 -0.496 -3.846 +1.60 -0.21", "Ga12 -0.776 2.359 -3.842 +1.60 -0.21", "Ga13 0.861 -0.491 -3.826 +1.60 -0.12", "Ga14 -2.383 3.273 -1.242 +1.61 -0.21", "Ga15 -4.031 0.432 -1.244 +1.61 -0.20", "Ga16 -0.819 0.468 3.974 +1.62 +0.15"]}, "references": {"Ca_Ga(-1)": "One Ca lies on a 4-fold site of Ga, with 4 N at 2.22 to 2.24 Å.", "Sn_Ga(+1)": "One Sn lies on a 4-fold site of Ga, with 4 N at 2.04 to 2.05 Å."}, "primitive_cell_Å": ["3.1839 0.0000 0.0000", "-1.5920 2.7574 0.0000", "0.0000 0.0000 5.1846"], "supercell_matrix": [[3, -1, 1], [-2, -3, 2], [1, -2, -2]], "nearest_image_Å": 12.6}, "run_times": ["r²SCAN relaxation in VASP, with core levels and a triplet's single point, 3 runs (156 atoms): 864 to 1,663 s each on 16 vCPUs (AMD EPYC, Intel Xeon).", "r²SCAN relaxation of the perfect cell in VASP, with core levels (156 atoms): 701 s on 16 vCPUs (AMD EPYC).", "r²SCAN single point in VASP, and its Bader charges in critic2, 4 runs (156 atoms): 464 to 698 s each on 16 vCPUs (AMD EPYC).", "r²SCAN single points without a core hole and with each, in VASP, from a semilocal warm-up, 4 runs (156 atoms): 970 to 1,809 s each on 16 vCPUs (AMD EPYC, Intel Xeon).", "HSE06 single point without a core hole, in VASP, from a semilocal warm-up, 4 runs (156 atoms): 2,534 to 3,015 s each on 16 vCPUs (AMD EPYC).", "HSE06 single point with a core hole, in VASP, from a semilocal warm-up, 6 runs (156 atoms): 1,786 to 3,042 s each on 16 vCPUs (AMD EPYC, Intel Xeon).", "PBEsol single points without a core hole and with each, in VASP, from a semilocal warm-up, 4 runs (156 atoms): 424 to 1,003 s each on 16 vCPUs (AMD EPYC, Intel Xeon).", "PBEsol single point without a core hole, in VASP, from a semilocal warm-up (156 atoms): 181 s on 16 vCPUs (Intel Xeon)."]}